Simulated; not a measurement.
{"formula": "Sc3PtAl3Ge2", "space_group": "P-62m", "property": "orbital make-up of the electronic states", "method": {"name": "r²SCAN, with Löwdin's projections of the states", "program": "our DFT code", "known_error": "In our tests on 61 crystals, our DFT code and VASP agreed within 0.05 eV on a centre and 1 point on a share nine times in ten, but another choice of orbitals often changes a share by 10 to 60% of itself, and typically moves a centre by 0.1 eV, or by 0.3 for an early metal's d and 0.7 for a metal's p."}, "notes": ["Our DFT code projects the states on free atoms' orbitals, made orthogonal by Löwdin's method, and our own script averages over energy, so counts and shares are approximate.", "A shell's centre is the mean energy of the middle 80% of its filled states, over all its element's atoms, and its marks are the means around their 10% and 90% points. Its count includes its share of the bonds, so a formally empty shell has one too.", "Energies are from the Fermi level, and states are counted down to −12 eV, or −17 for Sc 3d, Al 3p, Ge 4s and Ge 4p. A shell may have gaps between its marks, so its centre is a mean and needn't be a level. Weight in a distant band can pull a mark far out, and the centre too.", "Densities of states are of both spins, and are converged to about 5%, except beside narrow peaks and in dips. Those at the Fermi level are averaged over about 0.1 eV, so beside a steep edge they take in its tail.", "The rest of the states lies in shells that aren't named, such as most elements' outer s, or in no orbital, as between the atoms. Most metals' empty p shells aren't projected on, so their neighbours' counts and shares take in part of that weight.", "The d shell of Sc is wide enough to take in part of the neighbours' states, so its weight in the filled states and at the Fermi level can be too high.", "These states are calculated without spin–orbit coupling, which would split Pt 5d."], "values": {"filled_shells": {"Sc 3d": {"electrons_per_atom": 1.9, "centre_eV": -2.47, "lower_mark_eV": -6.6, "upper_mark_eV": -0.3}, "Pt 5d": {"electrons_per_atom": 9.0, "centre_eV": -4.89, "lower_mark_eV": -6.3, "upper_mark_eV": -3.3}, "Al 3p": {"electrons_per_atom": 2.3, "centre_eV": -4.34, "lower_mark_eV": -9.4, "upper_mark_eV": -1.3}, "Ge 4s": {"electrons_per_atom": 1.3, "centre_eV": -9.65, "lower_mark_eV": -11.1, "upper_mark_eV": -5.2}, "Ge 4p": {"electrons_per_atom": 3.2, "centre_eV": -3.6, "lower_mark_eV": -6.5, "upper_mark_eV": -1.8}}, "states_at_the_fermi_level_per_eV_per_atom": 0.44, "mean_states_per_eV_per_atom_in_ranges_from_the_fermi_level": {"−1.5 to 0 eV": 0.25, "−0.3 to 0 eV": 0.39, "0 to 0.3 eV": 0.46, "0 to 1.5 eV": 0.65}, "shares_at_the_fermi_level_percent": {"Sc 3d": 58, "Al 3p": 19, "Pt 5d": 7, "Ge 4p": 7, "Ge 4s": 1, "the rest": 8}, "states_at_the_fermi_level_per_eV_per_atom_of_its_element": {"Sc 3d": 0.77, "Pt 5d": 0.29, "Al 3p": 0.26, "Ge 4s": 0.027, "Ge 4p": 0.13}}, "structure": {"cell": {"a": 6.688, "c": 4.063}, "sites": [["Sc", "3f", 0.4163, 0, 0], ["Pt", "1a", 0, 0, 0], ["Al", "3g", 0.7612, 0, 0.5], ["Ge", "2d", "1/3", "2/3", 0.5]], "relaxed_in": "r²SCAN", "starting_structure": "a calculated one from the Open Quantum Materials Database"}, "ground_state": {"method": "r²SCAN", "program": "our DFT code", "energy_above_hull_meV_per_atom": 0, "magnetic_order": "none"}, "notes_on_the_results": {"notes": ["Within 1.5 eV of the Fermi level the density of states, per eV and atom and averaged over about 0.1 eV, is highest (0.98) at +0.65 eV. Within 1.5 eV of the Fermi level it is lowest (0.11) at −0.90 eV."]}, "run_times": {"this_property": ["Our DFT code, r²SCAN single point with density of states (9 atoms, 324 k-points, 2,304-point k-mesh for the density of states): 24 s on 16 vCPUs (AMD EPYC)."]}}